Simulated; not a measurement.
{"series": "Responses to fields and strains: AlN with n Sc on cation sites, in a cell of 48 formula units, with the dopants in quasi-random arrangement 3, stress-free", "what_changes": "the number n", "about": "These values are gathered from the members' own records, and the series may have further members that aren't given here. A pair of members is compared in the methods that have both. The methods disagree on it if two put it in opposite orders, each by more than any stated margin, and it's otherwise too close to tell if one is within that margin. Signs are counted likewise. A percentage is null where the mean size is within the margin. Agreement between methods doesn't show that they're right.", "quantities": [{"quantity": "the wurtzite phase's static permittivity along c", "methods_and_checks": ["DFT, for one domain at 0 K, from structures that the learned potential PET-MAD proposed. Each functional has its own relaxations. Against measurements, the static permittivity of stress-free cells in r²SCAN+rVV10 had errors of −35 to +15% (9 values) in AlN and its alloys."], "members": [{"member": "n = 0 (Al48N48)", "r²SCAN+rVV10": 9.15, "r²SCAN": 9.17, "PBEsol": 9.79, "LDA": 9.53, "HSE06": 9.15}, {"member": "n = 8 (Al40Sc8N48)", "r²SCAN+rVV10": 10.69, "r²SCAN": 10.72, "PBEsol": 11.43, "LDA": 11.17, "HSE06": 10.63}, {"member": "n = 12 (Al36Sc12N48)", "r²SCAN+rVV10": 11.71, "r²SCAN": 11.71, "PBEsol": 12.54, "LDA": 12.32, "HSE06": 11.61}, {"member": "n = 16 (Al32Sc16N48)", "r²SCAN+rVV10": 12.43, "r²SCAN": 12.41, "PBEsol": 13.41, "LDA": 13.22, "HSE06": 12.27}, {"member": "n = 20 (Al28Sc20N48)", "r²SCAN+rVV10": 14.41, "r²SCAN": 14.24, "PBEsol": 15.98, "LDA": 16.24, "HSE06": 14.16}, {"member": "n = 24 (Al24Sc24N48)", "r²SCAN+rVV10": 17.52, "r²SCAN": 16.66, "HSE06": 17.02}], "agreement": {"margin": 0.05, "all methods": {"on_each_member's_sign": {"agree": 6, "disagree": 0}, "on_each_pair's_order": {"agree": 15, "disagree": 0}}, "r²SCAN against r²SCAN+rVV10": {"on_each_member's_sign": {"agree": 6, "disagree": 0}, "on_each_pair's_order": {"agree": 15, "disagree": 0}, "mean_difference": -0.167, "mean_absolute_difference_as_percent_of_the_mean_size": 1.4, "mean_absolute_difference_in_changes_between_members_as_percent_of_their_mean_size": 9.4}, "HSE06 against r²SCAN+rVV10": {"on_each_member's_sign": {"agree": 6, "disagree": 0}, "on_each_pair's_order": {"agree": 15, "disagree": 0}, "mean_difference": -0.178, "mean_absolute_difference_as_percent_of_the_mean_size": 1.4, "mean_absolute_difference_in_changes_between_members_as_percent_of_their_mean_size": 5.8}, "PBEsol against r²SCAN+rVV10": {"on_each_member's_sign": {"agree": 5, "disagree": 0}, "on_each_pair's_order": {"agree": 10, "disagree": 0}, "mean_difference": 0.952, "mean_absolute_difference_as_percent_of_the_mean_size": 8.2, "mean_absolute_difference_in_changes_between_members_as_percent_of_their_mean_size": 17.1}, "LDA against r²SCAN+rVV10": {"on_each_member's_sign": {"agree": 5, "disagree": 0}, "on_each_pair's_order": {"agree": 10, "disagree": 0}, "mean_difference": 0.818, "mean_absolute_difference_as_percent_of_the_mean_size": 7.0, "mean_absolute_difference_in_changes_between_members_as_percent_of_their_mean_size": 26.2}}}, {"quantity": "the wurtzite phase's e33, in C/m²", "methods_and_checks": ["DFT, for one domain at 0 K, from structures that the learned potential PET-MAD proposed. Each functional has its own relaxations. Against measurements, the constants e of stress-free cells in r²SCAN+rVV10 had errors of −13 to +24% (14 values) in AlN and its alloys."], "members": [{"member": "n = 0 (Al48N48)", "r²SCAN+rVV10": 1.51, "r²SCAN": 1.46, "PBEsol": 1.59, "LDA": 1.64, "HSE06": 1.53}, {"member": "n = 8 (Al40Sc8N48)", "r²SCAN+rVV10": 1.93, "r²SCAN": 1.86, "PBEsol": 2.01, "LDA": 2.1, "HSE06": 1.95}, {"member": "n = 12 (Al36Sc12N48)", "r²SCAN+rVV10": 2.23, "r²SCAN": 2.15, "PBEsol": 2.34, "LDA": 2.47, "HSE06": 2.25}, {"member": "n = 16 (Al32Sc16N48)", "r²SCAN+rVV10": 2.37, "r²SCAN": 2.26, "PBEsol": 2.53, "LDA": 2.69, "HSE06": 2.37}, {"member": "n = 20 (Al28Sc20N48)", "r²SCAN+rVV10": 3.07, "r²SCAN": 2.92, "PBEsol": 3.38, "LDA": 3.67, "HSE06": 3.06}, {"member": "n = 24 (Al24Sc24N48)", "r²SCAN+rVV10": 3.8, "r²SCAN": 3.52, "HSE06": 3.76}], "agreement": {"margin": 0.015, "all methods": {"on_each_member's_sign": {"agree": 6, "disagree": 0}, "on_each_pair's_order": {"agree": 15, "disagree": 0}}, "r²SCAN against r²SCAN+rVV10": {"on_each_member's_sign": {"agree": 6, "disagree": 0}, "on_each_pair's_order": {"agree": 15, "disagree": 0}, "mean_difference": -0.123, "mean_absolute_difference_as_percent_of_the_mean_size": 5.0, "mean_absolute_difference_in_changes_between_members_as_percent_of_their_mean_size": 9.5}, "HSE06 against r²SCAN+rVV10": {"on_each_member's_sign": {"agree": 6, "disagree": 0}, "on_each_pair's_order": {"agree": 15, "disagree": 0}, "mean_difference": 0.00167, "mean_absolute_difference_as_percent_of_the_mean_size": 0.7, "mean_absolute_difference_in_changes_between_members_as_percent_of_their_mean_size": 2.7}, "PBEsol against r²SCAN+rVV10": {"on_each_member's_sign": {"agree": 5, "disagree": 0}, "on_each_pair's_order": {"agree": 10, "disagree": 0}, "mean_difference": 0.148, "mean_absolute_difference_as_percent_of_the_mean_size": 6.7, "mean_absolute_difference_in_changes_between_members_as_percent_of_their_mean_size": 15.2}, "LDA against r²SCAN+rVV10": {"on_each_member's_sign": {"agree": 5, "disagree": 0}, "on_each_pair's_order": {"agree": 10, "disagree": 0}, "mean_difference": 0.292, "mean_absolute_difference_as_percent_of_the_mean_size": 13.1, "mean_absolute_difference_in_changes_between_members_as_percent_of_their_mean_size": 30.6}}}, {"quantity": "the wurtzite phase's d33 with its plane clamped, in pm/V", "methods_and_checks": ["DFT, for one domain at 0 K, from structures that the learned potential PET-MAD proposed. Each functional has its own relaxations. Against measurements, the constants d of stress-free cells in r²SCAN+rVV10 had errors of −22 to +28% (9 values) in AlN and its alloys."], "members": [{"member": "n = 0 (Al48N48)", "r²SCAN+rVV10": 3.92, "r²SCAN": 3.81, "PBEsol": 4.48, "LDA": 4.43, "HSE06": 4.02}, {"member": "n = 8 (Al40Sc8N48)", "r²SCAN+rVV10": 6.67, "r²SCAN": 6.42, "PBEsol": 7.59, "LDA": 7.68, "HSE06": 6.79}, {"member": "n = 12 (Al36Sc12N48)", "r²SCAN+rVV10": 9.24, "r²SCAN": 8.82, "PBEsol": 10.72, "LDA": 11.02, "HSE06": 9.4}, {"member": "n = 16 (Al32Sc16N48)", "r²SCAN+rVV10": 10.99, "r²SCAN": 10.34, "PBEsol": 13.24, "LDA": 13.83, "HSE06": 11.08}, {"member": "n = 20 (Al28Sc20N48)", "note": "Its own record lists a doubt. The wurtzite phase's softest strain has a modulus of 65 GPa in r²SCAN+rVV10, 67 GPa in r²SCAN, 45 GPa in PBEsol, 42 GPa in LDA and 64 GPa in HSE06, so the constants d that involve it are uncertain.", "r²SCAN+rVV10": 18.89, "r²SCAN": 17.5, "PBEsol": 24.5, "LDA": 26.3, "HSE06": 19.0}, {"member": "n = 24 (Al24Sc24N48)", "r²SCAN+rVV10": 29.52, "r²SCAN": 26.57, "HSE06": 29.9}], "agreement": {"margin": 0.05, "all methods": {"on_each_member's_sign": {"agree": 6, "disagree": 0}, "on_each_pair's_order": {"agree": 15, "disagree": 0}}, "r²SCAN against r²SCAN+rVV10": {"on_each_member's_sign": {"agree": 6, "disagree": 0}, "on_each_pair's_order": {"agree": 15, "disagree": 0}, "mean_difference": -0.962, "mean_absolute_difference_as_percent_of_the_mean_size": 7.3, "mean_absolute_difference_in_changes_between_members_as_percent_of_their_mean_size": 10.7}, "HSE06 against r²SCAN+rVV10": {"on_each_member's_sign": {"agree": 6, "disagree": 0}, "on_each_pair's_order": {"agree": 15, "disagree": 0}, "mean_difference": 0.16, "mean_absolute_difference_as_percent_of_the_mean_size": 1.2, "mean_absolute_difference_in_changes_between_members_as_percent_of_their_mean_size": 1.0}, "PBEsol against r²SCAN+rVV10": {"on_each_member's_sign": {"agree": 5, "disagree": 0}, "on_each_pair's_order": {"agree": 10, "disagree": 0}, "mean_difference": 2.16, "mean_absolute_difference_as_percent_of_the_mean_size": 21.8, "mean_absolute_difference_in_changes_between_members_as_percent_of_their_mean_size": 33.4}, "LDA against r²SCAN+rVV10": {"on_each_member's_sign": {"agree": 5, "disagree": 0}, "on_each_pair's_order": {"agree": 10, "disagree": 0}, "mean_difference": 2.71, "mean_absolute_difference_as_percent_of_the_mean_size": 27.3, "mean_absolute_difference_in_changes_between_members_as_percent_of_their_mean_size": 45.6}}}, {"quantity": "the wurtzite phase's thickness coupling kt², in %", "methods_and_checks": ["DFT, for one domain at 0 K, from structures that the learned potential PET-MAD proposed. Each functional has its own relaxations. Against measurements, the coupling of stress-free cells in r²SCAN+rVV10 had errors of −4 to +94% (7 values) in AlN and its alloys."], "members": [{"member": "n = 0 (Al48N48)", "r²SCAN+rVV10": 6.8, "r²SCAN": 6.4, "PBEsol": 7.6, "LDA": 7.9, "HSE06": 7.1}, {"member": "n = 8 (Al40Sc8N48)", "r²SCAN+rVV10": 12.0, "r²SCAN": 11.2, "PBEsol": 13.1, "LDA": 14.0, "HSE06": 12.3}, {"member": "n = 12 (Al36Sc12N48)", "r²SCAN+rVV10": 16.6, "r²SCAN": 15.5, "PBEsol": 18.5, "LDA": 20.0, "HSE06": 17.1}, {"member": "n = 16 (Al32Sc16N48)", "r²SCAN+rVV10": 19.1, "r²SCAN": 17.6, "PBEsol": 22.0, "LDA": 24.1, "HSE06": 19.5}, {"member": "n = 20 (Al28Sc20N48)", "r²SCAN+rVV10": 31.2, "r²SCAN": 28.8, "PBEsol": 37.0, "LDA": 40.1, "HSE06": 31.6}, {"member": "n = 24 (Al24Sc24N48)", "r²SCAN+rVV10": 42.0, "r²SCAN": 38.8, "HSE06": 42.8}], "agreement": {"margin": 0.15, "all methods": {"on_each_member's_sign": {"agree": 6, "disagree": 0}, "on_each_pair's_order": {"agree": 15, "disagree": 0}}, "r²SCAN against r²SCAN+rVV10": {"on_each_member's_sign": {"agree": 6, "disagree": 0}, "on_each_pair's_order": {"agree": 15, "disagree": 0}, "mean_difference": -1.57, "mean_absolute_difference_as_percent_of_the_mean_size": 7.4, "mean_absolute_difference_in_changes_between_members_as_percent_of_their_mean_size": 8.1}, "HSE06 against r²SCAN+rVV10": {"on_each_member's_sign": {"agree": 6, "disagree": 0}, "on_each_pair's_order": {"agree": 15, "disagree": 0}, "mean_difference": 0.45, "mean_absolute_difference_as_percent_of_the_mean_size": 2.1, "mean_absolute_difference_in_changes_between_members_as_percent_of_their_mean_size": 1.3}, "PBEsol against r²SCAN+rVV10": {"on_each_member's_sign": {"agree": 5, "disagree": 0}, "on_each_pair's_order": {"agree": 10, "disagree": 0}, "mean_difference": 2.5, "mean_absolute_difference_as_percent_of_the_mean_size": 14.6, "mean_absolute_difference_in_changes_between_members_as_percent_of_their_mean_size": 21.1}, "LDA against r²SCAN+rVV10": {"on_each_member's_sign": {"agree": 5, "disagree": 0}, "on_each_pair's_order": {"agree": 10, "disagree": 0}, "mean_difference": 4.08, "mean_absolute_difference_as_percent_of_the_mean_size": 23.8, "mean_absolute_difference_in_changes_between_members_as_percent_of_their_mean_size": 33.3}}}, {"quantity": "the wurtzite phase's C33, in GPa", "methods_and_checks": ["DFT, for one domain at 0 K, from structures that the learned potential PET-MAD proposed. Each functional has its own relaxations. Against measurements, the stiffness of stress-free cells in r²SCAN+rVV10 had errors of −16 to +14% (19 values) in AlN and its alloys."], "members": [{"member": "n = 0 (Al48N48)", "r²SCAN+rVV10": 384.0, "r²SCAN": 384.0, "PBEsol": 354.0, "LDA": 371.0, "HSE06": 381.0}, {"member": "n = 8 (Al40Sc8N48)", "r²SCAN+rVV10": 289.0, "r²SCAN": 290.0, "PBEsol": 264.0, "LDA": 273.0, "HSE06": 287.0}, {"member": "n = 12 (Al36Sc12N48)", "r²SCAN+rVV10": 242.0, "r²SCAN": 244.0, "PBEsol": 219.0, "LDA": 224.0, "HSE06": 240.0}, {"member": "n = 16 (Al32Sc16N48)", "r²SCAN+rVV10": 215.0, "r²SCAN": 219.0, "PBEsol": 191.0, "LDA": 194.0, "HSE06": 214.0}, {"member": "n = 20 (Al28Sc20N48)", "r²SCAN+rVV10": 162.0, "r²SCAN": 167.0, "PBEsol": 138.0, "LDA": 139.0, "HSE06": 161.0}, {"member": "n = 24 (Al24Sc24N48)", "r²SCAN+rVV10": 129.0, "r²SCAN": 133.0, "HSE06": 126.0}], "agreement": {"margin": 1.5, "all methods": {"on_each_member's_sign": {"agree": 6, "disagree": 0}, "on_each_pair's_order": {"agree": 15, "disagree": 0}}, "r²SCAN against r²SCAN+rVV10": {"on_each_member's_sign": {"agree": 6, "disagree": 0}, "on_each_pair's_order": {"agree": 15, "disagree": 0}, "mean_difference": 2.67, "mean_absolute_difference_as_percent_of_the_mean_size": 1.1, "mean_absolute_difference_in_changes_between_members_as_percent_of_their_mean_size": 2.1}, "HSE06 against r²SCAN+rVV10": {"on_each_member's_sign": {"agree": 6, "disagree": 0}, "on_each_pair's_order": {"agree": 15, "disagree": 0}, "mean_difference": -2.0, "mean_absolute_difference_as_percent_of_the_mean_size": 0.8, "mean_absolute_difference_in_changes_between_members_as_percent_of_their_mean_size": 1.0}, "PBEsol against r²SCAN+rVV10": {"on_each_member's_sign": {"agree": 5, "disagree": 0}, "on_each_pair's_order": {"agree": 10, "disagree": 0}, "mean_difference": -25.2, "mean_absolute_difference_as_percent_of_the_mean_size": 9.8, "mean_absolute_difference_in_changes_between_members_as_percent_of_their_mean_size": 2.9}, "LDA against r²SCAN+rVV10": {"on_each_member's_sign": {"agree": 5, "disagree": 0}, "on_each_pair's_order": {"agree": 10, "disagree": 0}, "mean_difference": -18.2, "mean_absolute_difference_as_percent_of_the_mean_size": 7.0, "mean_absolute_difference_in_changes_between_members_as_percent_of_their_mean_size": 4.8}}}]}